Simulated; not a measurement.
{"formula": "Cs2NaAlBi2", "space_group": "Ibam", "property": "refractive index and optical absorption", "method": {"name": "r²SCAN with spin–orbit coupling, by independent particles, with the shift that would give HSE06's gap without the coupling, and without excitons, local fields or phonons", "program": "dft", "known_error": "In our tests it missed 15 measured gaps of compounds of Tl, Pb or Bi by 0.4 eV on average, mostly too low, and eight refractive indices were 4% too high."}, "notes": ["Each transition is smeared by 0.1 eV, which limits how well an onset is placed.", "The remaining notes are on the crystal's structure and ground state.", "The ground state's two gaps alone don't show whether spin–orbit coupling has inverted the bands.", "Without spin–orbit coupling, the gap in r²SCAN+rVV10 of a compound of Pb, Bi or Po can be far wider than the real one, as it is in PbTe and Bi₂Te₃.", "With spin–orbit coupling a gap in r²SCAN+rVV10 is usually too narrow, unless the bands are inverted, so it needn't be nearer the real one than the gap without."], "structure": {"cell": {"a": 7.435, "b": 17.159, "c": 7.236}, "sites": [["Cs", "8j", 0.2298, 0.1711, 0], ["Na", "4a", 0, 0, 0.25], ["Al", "4b", 0.5, 0, 0.25], ["Bi", "8j", 0.2071, 0.4096, 0]], "relaxed_in": "r²SCAN+rVV10", "starting_structure": "a calculated one from the Open Quantum Materials Database"}, "values": {"refractive_index_at_long_wavelengths": 3.05, "electronic_permittivity": 9.31, "refractive_index_at_589_nm": 3.3, "refractive_index_at_589_nm_by_polarisation": {"along a": 3.22, "along b": 3.12, "along c": 3.56}, "birefringence_at_long_wavelengths": 0.348, "birefringence_at_589_nm": 0.438, "abbe_number": null, "onset_of_direct_absorption_at_1_per_μm_eV": 0.94, "onset_above_band_gap_eV": 0.26, "onset_of_direct_absorption_at_10_per_μm_eV": 1.69, "direct_absorption_at_589_nm_per_μm": 23, "efficiency_of_an_ideal_solar_cell_0.5_μm_thick_by_direct_absorption_percent": 18.9}, "ground_state": {"method": "r²SCAN+rVV10", "program": "dft", "energy_above_hull_meV_per_atom": 0, "magnetic_order": "none"}, "notes_on_the_results": {"notes": ["Every transition is moved up by 0.07 eV, which without the coupling would make the least direct gap 1.25 eV, as in HSE06. The coupling narrows r²SCAN's least direct gap by 0.50 eV, to 0.68 eV, which the shift makes 0.75 eV. It narrows r²SCAN's band gap by 0.51 eV, and the same change turns the 1.19 eV in HSE06 into 0.68 eV.", "Some polarisation reaches 1 per μm at 0.90 eV, and at 1.16 eV all of them do, a spread of 0.25 eV. By axis, it is first reached at 0.91 eV along a, 1.16 eV along b and 0.90 eV along c.", "Up to 8 eV, the mean ε₂, smoothed by 0.1 eV, has a peak of 12 at 3.0 eV.", "Light of 589 nm lies above the direct gap, so the index there is the real part of a complex one, which we haven't tested and which can change fast with the wavelength. The mean index doesn't rise from 656 nm to 486, where it is 3.56 and 3.36, so it has no Abbe number.", "Sunlight (AM1.5G) offers 61.1 mA/cm² above the band gap of 0.68 eV, of which a film 500 nm thick on a mirror, with no reflection at its front, absorbs 51.3 by direct transitions. With only the radiative loss of a perfect absorber with that gap, a film's efficiency would be 18.9%.", "Without the coupling, by the same functional and shift, absorption would reach 1 per μm at 1.39 eV, which is 0.20 eV above its band gap of 1.19 eV; the spread between polarisations would be 0.20 eV; at 589 nm the absorption would be 15 per μm and the index 3.61; a film's efficiency would be 28.0%."]}, "run_times": {"this_property": ["r²SCAN single point, 2 runs (12 atoms): 13 s (24 k-points) and 17 s (75 k-points) on 4 vCPUs (Intel Xeon).", "r²SCAN single point with band energies (12 atoms, 24 k-points, bands at 46 k-points): 9 s on 16 vCPUs (AMD EPYC).", "r²SCAN single point with band energies (12 atoms, 24 k-points, bands at 14 k-points): 16 s on 4 vCPUs (Intel Xeon).", "HSE06 single point with band energies (12 atoms, 32 k-points, bands at 7 k-points): 35 s on 16 vCPUs (Intel Xeon).", "r²SCAN+SOC single point with band energies (12 atoms, 24 k-points, with a search for the band edges over many further k-points): 15 s on 16 vCPUs (AMD EPYC).", "r²SCAN+SOC single point with independent-particle optics (12 atoms, 128 k-points, 1,024-point k-mesh for the optics, 276 bands): 7.2 min on 16 vCPUs (AMD EPYC).", "r²SCAN single point with independent-particle optics (12 atoms, 128 k-points, 1,024-point k-mesh for the optics, 138 bands): 62 s on 16 vCPUs (AMD EPYC).", "r²SCAN single point with independent-particle optics (12 atoms, 36 k-points, 18-point k-mesh for the optics, 138 bands, k·p interpolation between the k-points): 64 s on 4 vCPUs (AMD EPYC).", "Together these used 2.6 vCPU-hours."]}}